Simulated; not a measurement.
{"formula": "Yb2Ge2O7", "space_group": "Fd-3m", "property": "electronic permittivity and Born charges", "method": {"name": "HSE06 perturbation theory, with the ions held, on the structure from r²SCAN, in its magnetic order", "program": "dft", "known_error": "In our tests of HSE06 on 15 magnetic insulators, beside four in which it gave no value or didn't finish, the electronic permittivity was typically 6% from the measured one, and no crystal's mean error was much over 10%, except in two compounds of Eu, whose values were 20 and 51% too high."}, "notes": ["The indices and the reflectance, at normal incidence, hold well below the gap and above the vibrations, and the polarisability is by Clausius and Mossotti's relation.", "Tensors have x along a and y in the plane of a and b, and a Born tensor is that of the atom at its site's listed position, with a row for each direction of the field. An element's sites are numbered in the structure's order.", "The structure's stability wasn't tested in HSE06.", "The values leave out spin–orbit coupling.", "The remaining notes are on the crystal's structure and ground state.", "r²SCAN binds trivalent Yb too weakly, by about 0.6 eV for each Yb atom beyond its usual error, and divalent YbCl₂ by 0.4, in our tests against measurement. It also puts Yb's filled 4f levels too high, which narrows the gap of a compound of divalent Yb or closes it.", "Beside the open 4f shell of trivalent Ce, Eu or Yb, the gap in r²SCAN usually opens at the 4f levels, and was 4 to 8 times too narrow in our tests on five oxides.", "With spin–orbit coupling a gap in r²SCAN is usually too narrow, so it needn't be nearer the real one than the gap without.", "r²SCAN can choose the wrong magnetic order, or give one to a crystal that really has none."], "caution": "Some of these results are doubtful; see the notes after them.", "structure": {"origin_choice": 2, "cell": {"a": 9.83}, "sites": [["Yb", "16c", 0, 0, 0], ["Ge", "16d", 0.5, 0.5, 0.5], ["O", "8a", 0.125, 0.125, 0.125], ["O", "48f", 0.4222, 0.125, 0.125]], "relaxed_in": "r²SCAN", "starting_structure": "a measured one from the Crystallography Open Database"}, "values": {"electronic_permittivity": 3.94, "refractive_index": 1.98, "principal_refractive_indices": [1.984, 1.984, 1.984], "birefringence": 0.0, "reflectance_below_the_gap": 0.109, "electronic_polarisability_Å3_per_formula_unit": 14.0, "electronic_permittivity_tensor": [[3.94, 0, 0], [0, 3.94, 0], [0, 0, 3.94]], "born_charges_e": [{"site": "Yb", "mean": 3.77, "tensor": [[3.77, 0.1, 0.1], [0.1, 3.77, 0.1], [0.1, 0.1, 3.77]]}, {"site": "Ge", "mean": 4.23, "tensor": [[4.23, -0.18, -0.18], [-0.18, 4.23, -0.18], [-0.18, -0.18, 4.23]]}, {"site": "O1", "mean": -2.54}, {"site": "O2", "mean": -2.24, "tensor": [[-2.13, 0, 0], [0, -2.3, -0.37], [0, -0.37, -2.3]]}]}, "ground_state": {"method": "r²SCAN", "program": "dft", "energy_above_hull_meV_per_atom": 0, "magnetic_order": "ferromagnetic", "kind_of_order_is_decided_in_this_method": false}, "notes_on_the_results": {"notes": ["Where the gap without exact exchange is narrow or closed, as it is here, HSE06's electronic permittivity can be far off.", "The remaining notes are on the crystal's structure and ground state.", "The magnetic order is undecided, since the lowest states are too close to rank with confidence.", "The gap depends on the order: in r²SCAN and on the same k-points, another state, with opposed spins and no net moment, has a gap that is 0.08 eV wider."]}, "run_times": {"this_property": ["HSE06 single point (22 atoms, 4×4×4 k-mesh, spin-polarised): 3.1 min on 16 vCPUs (AMD EPYC).", "HSE06 DFPT permittivity and Born charges with their ground state (22 atoms, 4×4×4 k-mesh, spin-polarised): 7.6 min on 32 vCPUs (AMD EPYC).", "Together these used 4.9 vCPU-hours."]}}